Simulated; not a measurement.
{"formula": "Cu3Ag5", "space_group": "P4mm", "property": "electric field gradients and quadrupole couplings", "method": {"name": "r²SCAN", "program": "dft", "known_error": "In our tests on 74 crystals, 83 quadrupole couplings of various elements lay typically 10% from the measured ones, and within 25% four times in five, though small ones can be far off."}, "caution": "Some of these results are doubtful; see the notes after them.", "structure": {"cell": {"a": 2.859, "c": 14.78}, "sites": [["Cu", "1a", 0, 0, 0], ["Cu", "1a", 0, 0, 0.2398], ["Cu", "1b", 0.5, 0.5, 0.3345], ["Ag", "1a", 0, 0, 0.4546], ["Ag", "1a", 0, 0, 0.7384], ["Ag", "1b", 0.5, 0.5, 0.1197], ["Ag", "1b", 0.5, 0.5, 0.5967], ["Ag", "1b", 0.5, 0.5, 0.8804]], "relaxed_in": "r²SCAN", "starting_structure": "a calculated one from the Open Quantum Materials Database"}, "values": {"sites": null}, "ground_state": {"method": "r²SCAN", "program": "dft", "energy_above_hull_meV_per_atom": 71, "magnetic_order": "none"}, "notes_on_the_results": {"notes": ["The gradients are for atoms at rest. Vzz is the tensor's principal value of largest size, in 10²¹ V/m², and η its asymmetry. C_Q is the size of eQVzz/h, for ⁶³Cu, which has spin 3/2 and Q = −220 mb (Stone, IAEA, INDC(NDS)-0833, 2021). A site's number counts its element's sites in the structure's order. None is given as a value, since a gradient at Cu didn't settle.", "The gradient at Cu1 didn't settle, since its Vzz of about −0.13 changes by 0.10 on a coarser mesh of k-points.", "The gradient at Cu2 didn't settle, since its Vzz of about +0.08 changes by 0.20 on a coarser mesh of k-points.", "The gradient at Cu3 didn't settle, since its Vzz of about +0.20 changes by 0.16 on a coarser mesh of k-points.", "Vzz at other sites: Ag1 −0.60, Ag2 −0.17, Ag3 −0.28, Ag4 −0.17, Ag5 +0.58. Vzz at Ag1, Ag2, Ag3 and Ag4 is unsure, since it changes much with the k-points.", "At another element's site that isn't called unsure, a coarser mesh of k-points may change the gradient by up to a quarter, or by 0.04 × 10²¹ V/m² where it is small.", "The remaining notes are on the crystal's structure and ground state.", "Another structure of this formula, one from OQMD in space group P4/mmm, lies 25 meV per atom below the crystal."]}, "run_times": {"this_property": ["r²SCAN single point with electric field gradients (8 atoms, 3,136 k-points): 57 s on 16 vCPUs (Intel Xeon).", "r²SCAN single point with electric field gradients (8 atoms, 1,452 k-points): 90 s on 4 vCPUs (Intel Xeon).", "Together these used 21 vCPU-minutes."]}}